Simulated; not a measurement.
{"formula": "PbWF5", "space_group": "C2/c", "property": "effective masses", "method": {"name": "r²SCAN+U without spin–orbit coupling or phonons, as the bare bands' conductivity masses, averaged over each edge's carriers at 300 K", "program": "The DFT code and BoltzTraP2 26.3.1"}, "notes": ["A carrier's mass is the harmonic mean over directions.", "The distance to the next band is the least at one k-point, among the states within 0.1 eV of the edge.", "The masses are averaged over magnetic domains.", "Spin–orbit coupling on its heavy atoms can change the masses markedly.", "The moments are held in their order, which a real crystal may have lost at 300 K. Another order, even of nearly the same energy, can halve or double a heavy mass.", "Values are capped at 50 mₑ. A heavier mass is only rough, and the interpolation's noise can make it far too light.", "These masses can depend strongly on the U, and with the same U two codes differed by a quarter in one of our tests. Real carriers in such a crystal may hop as small polarons, which are left out.", "The remaining notes are on the crystal's structure and ground state.", "The gap in r²SCAN+U may be too narrow, but a U on Mo or W can also open a gap in a crystal that is really a metal.", "The magnetic orders were compared without spin–orbit coupling, which is strong on W, and can change which is lowest.", "r²SCAN+U can choose the wrong magnetic order, or give one to a crystal that really has none."], "caution": "Some of these results are doubtful; see the notes after them.", "structure": {"cell": {"a": 9.264, "b": 7.078, "c": 8.09, "beta": 111.21}, "sites": [["Pb", "4e", 0, 0.4728, 0.25], ["W", "4a", 0, 0, 0], ["F", "4e", 0, 0.0823, 0.25], ["F", "8f", 0.0278, 0.29, 0.5473], ["F", "8f", 0.2342, 0.0464, 0.1005]], "relaxed_in": "r²SCAN+U (U = 3 eV on W)", "starting_structure": "a calculated one from the Alexandria database"}, "values": {"electron_mass_mₑ": 0.72, "electron_masses_by_direction_mₑ": {"along b": 0.55, "at 3° from c": 0.64, "at 3° from the normal to the bc plane": 1.3}, "electron_density_of_states_mass_mₑ": 1.1, "effective_density_of_conduction_states_at_300_K_per_cm3": 2.9e+19, "distance_to_the_next_conduction_band_of_its_spin_eV": 0.28, "hole_mass_mₑ": 28, "hole_masses_by_direction_mₑ": {"at 5° from the normal to the bc plane": 10, "along b": "over 50", "at 5° from c": "over 50"}, "hole_density_of_states_mass_mₑ": 16, "effective_density_of_valence_states_at_300_K_per_cm3": 1.7e+21, "distance_to_the_next_valence_band_of_its_spin_eV": 0.0}, "ground_state": {"method": "r²SCAN+U", "program": "dft", "energy_above_hull_meV_per_atom": 26, "magnetic_order": "antiferromagnetic"}, "notes_on_the_results": {"notes": ["Holes: 10.4 mₑ at 5° from the normal to the bc plane, 130 along b and 220 at 5° from c, with a harmonic mean of 27.6. Their density-of-states mass, with all bands and valleys, is 16.5 mₑ. At the edge's own wavevector, the next band of its spin lies 0.08 eV lower. Among the states within 0.1 eV of the edge, that vertical distance falls to zero.", "The magnetic cell is twice as large as the crystal's primitive cell. That folds the bands, so the next band can be the same one, brought from another wavevector."], "on_the_method": {"known_error": "We have no test on magnets or on bands as narrow as its holes', whose masses depend strongly on the functional and the U, and whose real carriers often hop as small polarons."}}, "run_times": {"this_property": ["r²SCAN+U single point with band energies, 5 runs (28 atoms, 96 k-points, spin-polarised): from 26 s (bands at 61 k-points) to 95 s (bands at 320 k-points) on 16 vCPUs (AMD EPYC), summing to 5.6 min.", "BoltzTraP2, band interpolation and Boltzmann transport (28 atoms, 12 bands, 586 irreducible k-points): 8 s on 4 vCPUs (AMD EPYC).", "Together these used 90 vCPU-minutes."]}}